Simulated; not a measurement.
{"formula": "NaTl2InF6", "space_group": "Fm-3m", "property": "effective masses", "method": {"name": "r²SCAN without spin–orbit coupling or phonons, as the bare bands' conductivity masses, averaged over each edge's carriers at 300 K", "program": "The DFT code and BoltzTraP2 26.3.1", "known_error": "Without spin–orbit coupling, masses in compounds of Tl, Pb, Bi, Po or At can be far off, and in our tests on two lead chalcogenides were about four times the measured ones or more."}, "notes": ["The distance to the next band is the least at one k-point, among the states within 0.1 eV of the edge.", "Spin–orbit coupling on its heavy atoms can change the masses markedly.", "The remaining notes are on the crystal's structure and ground state.", "Without spin–orbit coupling, the gap in r²SCAN of a halide of Tl or Pb is typically about 10% too narrow.", "With spin–orbit coupling a gap in r²SCAN is usually too narrow, so it needn't be nearer the real one than the gap without."], "values": {"electron_mass_mₑ": 0.56, "electron_density_of_states_mass_mₑ": 1.3, "effective_density_of_conduction_states_at_300_K_per_cm3": 3.6e+19, "conduction_bottom_at": "X", "distance_to_the_next_conduction_band_eV": 1.16, "hole_mass_mₑ": 2.1, "hole_density_of_states_mass_mₑ": 16, "effective_density_of_valence_states_at_300_K_per_cm3": 1.7e+21, "valence_top_at": "X", "distance_to_the_next_valence_band_eV": 0.0}, "structure": {"cell": {"a": 8.649}, "sites": [["Na", "4a", 0, 0, 0], ["Tl", "8c", 0.25, 0.25, 0.25], ["In", "4b", 0.5, 0.5, 0.5], ["F", "24e", 0.2598, 0, 0]], "relaxed_in": "r²SCAN", "starting_structure": "a calculated one from the Materials Project"}, "ground_state": {"method": "r²SCAN", "program": "dft", "energy_above_hull_meV_per_atom": 0, "magnetic_order": "none"}, "notes_on_the_results": {"notes": ["Two bands meet at the valence top, to within 5 meV."]}, "run_times": {"this_property": ["r²SCAN single point with band energies, 4 runs (10 atoms, 4×4×4 k-mesh): from 4 s (bands at 1 k-point) to 10 s (bands at 61 k-points) on 4 vCPUs, summing to 27 s.", "r²SCAN single point with band energies, 3 runs (10 atoms, 4×4×4 k-mesh): from 5 s (bands at 246 k-points) to 9 s (bands at 320 k-points) on 16 vCPUs (AMD EPYC), summing to 20 s.", "BoltzTraP2, band interpolation and Boltzmann transport (10 atoms, 3 bands, 393 irreducible k-points): 11 s on 4 vCPUs (Intel Xeon).", "Together these used 7.9 vCPU-minutes."]}}